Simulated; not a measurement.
{"formula": "Rb2AsHCl6", "space_group": "Cm", "property": "spin–orbit splittings at the band edges", "method": {"name": "r²SCAN with spin–orbit coupling", "program": "dft", "known_error": "In our tests on 11 semiconductors with no atom heavier than tellurium, r²SCAN's split-off energies were typically 5% under the measured ones (in Carrier and Wei, arXiv:cond-mat/0403409), while its gaps are usually too narrow, and its spin splittings have had only one test against measurement (Sakano et al., arXiv:1205.3005)."}, "notes": ["The bands, and so the gap, were made self-consistent with spin–orbit coupling, with no atom moved.", "Coordinates of k are in the reciprocal axes of the conventional cell.", "The remaining notes are on the crystal's structure and ground state.", "The gap of a halide in r²SCAN+rVV10 is typically 25 to 35% too narrow, by our tests."], "values": {"r²SCAN_gap_without_the_coupling_eV": 3.49, "r²SCAN_gap_with_the_coupling_eV": 3.47, "valence_top_at": "near k = (0, 0.33, 0.5)", "conduction_bottom_at": "zone-boundary point k = (0.5, 0.5, 0)", "valence_spin_splitting_meV": 8, "conduction_spin_splitting_meV": 0, "conduction_spin_splitting_coefficient_α_eV_Å": 0.05}, "structure": {"cell": {"a": 9.89, "b": 10.893, "c": 6.765, "beta": 134.33}, "sites": [["Rb", "4b", 0, 0.2435, 0], ["As", "2a", 0.4833, 0, 0.4838], ["H", "2a", 0.7886, 0, 0.2461], ["Cl", "2a", 0.2273, 0, 0.016], ["Cl", "2a", 0.3143, 0, 0.5935], ["Cl", "2a", 0.7469, 0, 0.4216], ["Cl", "2a", 0.8233, 0, 0.0488], ["Cl", "4b", 0.4972, 0.2289, 0.4966]], "relaxed_in": "r²SCAN+rVV10", "starting_structure": "a calculated one from the Alexandria database"}, "ground_state": {"method": "r²SCAN+rVV10", "program": "dft", "energy_above_hull_meV_per_atom": 13, "magnetic_order": "none"}, "notes_on_the_results": {"notes": ["Without the coupling, neither edge is a threefold level that lies clear of the other bands, so no split-off energy is given.", "Spins at the valence edge: the band's two branches lie 7.6 meV apart. The edge lies 0.192 Å⁻¹ from the zone-boundary point k = (0, 0, 0.5), where time reversal makes them meet, and 17 meV higher than the band there. That is more than the splitting, so the edge has been moved by something else, and no linear coefficient describes it.", "Spins at the conduction edge: the band's two branches lie within 1 meV of each other. Near the zone-boundary point k = (0.5, 0.5, 0) they part by 2αk, with a linear coefficient α of 0.05 eV Å roughly along [1 0 1], under 0.05 roughly along [0 1 3], and next to nothing at right angles to both. The spins mix Rashba's pattern with a radial one. Their component along any one axis makes up at most 89% of their squared length, with each direction of k weighted by its splitting squared. The points that are equivalent to it, or nearly, have other axes, and over them all the share is 82%. Rashba's pattern makes up 40% of the spins' squared length, with the same weights."]}, "run_times": {"this_property": ["r²SCAN single point, 2 runs (10 atoms): 7 s (36 k-points) and 16 s (150 k-points) on 4 vCPUs (AMD EPYC).", "r²SCAN single point with band energies (10 atoms, 36 k-points, bands at 85 k-points): 12 s on 16 vCPUs (Intel Xeon).", "r²SCAN single point with band energies (10 atoms, 36 k-points, bands at 21 k-points): 10 s on 4 vCPUs (AMD EPYC).", "r²SCAN+SOC single point with band energies (10 atoms, 36 k-points, with a search for the band edges over many further k-points): 13 s on 16 vCPUs (AMD EPYC).", "Together these used 8.9 vCPU-minutes."]}}